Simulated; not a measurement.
{"material": "amorphous HfSiO₄", "nominal_atomic_percent": {"Hf": 16.67, "O": 66.67, "Si": 16.67}, "how_its_cells_were_made": "The learned potential PET-MAD-S 1.6 cooled 6 melts of about 102 atoms (starting temperature 4200 to 4400 K) at 92 to 98 K/ps, with its pressure corrected to DFT's, to 45% of their starting temperature, and then to 300 K in a few ps. VASP, in r²SCAN+rVV10 without spin, then relaxed each glass's atoms and volume at 0 K. Springs kept the hot anions from pairing. So fast a quench leaves more disorder than a real glass has, and the composition may really crystallise or unmix.", "cell": "Number 4 of 6. One cell's values scatter about the glass's.", "atoms_in_the_cell": {"Hf": 17, "O": 68, "Si": 17}, "structure": {"method": "A learned potential's quench, last relaxed in r²SCAN+rVV10 by our DFT code.", "cubic_cell_side_angstrom": 11.368, "positions_angstrom": {"Hf": [[9.38, 8.87, 5.35], [5.76, 3.97, 11.03], [6.39, 7.3, 9.57], [8.7, 1.95, 10.97], [8.53, 9.59, 10.41], [2.51, 3.14, 10.18], [3.39, 6.35, 10.63], [4.62, 10.96, 4.01], [2.04, 5.46, 3.7], [4.74, 9.8, 10.63], [4.29, 10.9, 7.74], [1.46, 9.54, 10.31], [10.49, 5.83, 6.09], [6.88, 7.22, 4.87], [2.56, 8.54, 1.94], [0.12, 6.29, 9.8], [5.73, 4.72, 3.36]], "O": [[3.91, 6.48, 6.82], [9.44, 4.18, 5.8], [10.47, 7.32, 1.86], [8.33, 5.94, 1.41], [1.78, 7.58, 9.93], [2.99, 9.67, 0.28], [3.81, 1.26, 3.33], [5.99, 5.48, 5.52], [2.01, 2.77, 0.65], [5.34, 0.04, 9.53], [4.43, 7.89, 9.95], [8.5, 7.75, 3.56], [10.47, 2.06, 10.18], [8.91, 1.49, 1.46], [11.18, 0.64, 2.68], [3.21, 6.89, 1.14], [8.78, 6.93, 5.93], [0.27, 11.03, 9.69], [7.45, 3.91, 3.87], [3.64, 6.51, 4.19], [9.7, 10.29, 6.7], [1.09, 10.03, 4.13], [5.53, 3.98, 1.54], [6.18, 6.03, 8.06], [9.9, 10.06, 3.87], [6.52, 0.05, 4.45], [1.64, 5.03, 10.18], [3.77, 4.04, 3.68], [6.58, 11.19, 7.12], [4.63, 3.98, 7.22], [4.04, 4.52, 9.99], [7.41, 9.07, 5.9], [6.64, 9.07, 10.8], [5.21, 11.31, 0.61], [3.2, 2.46, 5.57], [3.04, 10.15, 9.12], [5.18, 8.25, 5.28], [5.52, 9.14, 8.01], [5.89, 2.07, 5.97], [7.99, 8.99, 8.49], [3.9, 9.47, 2.96], [4.06, 1.51, 7.83], [8.5, 1.17, 6.0], [10.25, 5.35, 10.99], [0.74, 9.19, 1.03], [8.46, 0.11, 10.23], [10.71, 8.25, 10.54], [4.27, 2.22, 10.76], [11.06, 0.62, 5.28], [9.67, 5.38, 3.59], [1.3, 5.01, 1.92], [2.47, 8.37, 5.7], [1.43, 1.97, 9.03], [1.43, 7.55, 3.41], [9.34, 9.52, 0.87], [5.71, 6.0, 10.91], [8.23, 6.82, 10.28], [0.85, 5.35, 5.17], [3.93, 10.88, 5.8], [11.22, 7.96, 5.49], [10.96, 6.0, 7.98], [6.25, 6.53, 3.14], [9.7, 2.61, 3.75], [1.62, 2.9, 3.33], [10.55, 1.2, 7.76], [6.66, 2.03, 10.75], [10.97, 3.01, 1.56], [7.92, 4.13, 10.89]], "Si": [[6.96, 9.58, 7.38], [9.19, 6.62, 2.6], [9.94, 0.5, 6.46], [10.16, 1.89, 2.4], [0.01, 1.19, 9.16], [10.61, 8.56, 0.83], [1.19, 8.49, 4.73], [8.67, 5.57, 11.22], [3.81, 7.44, 5.5], [5.18, 5.46, 6.95], [4.44, 2.49, 6.64], [3.11, 2.56, 3.95], [1.13, 3.42, 1.8], [11.15, 11.04, 3.97], [5.37, 1.05, 10.83], [6.93, 0.81, 5.81], [9.01, 3.98, 4.26]]}}, "density": {"method": "The volume that VASP's r²SCAN+rVV10 gave after the learned potential's quench.", "known_error": "It was 4% from the measured density (root mean square) in 45 oxide glasses and dense films.", "g_per_cm3": 5.2}, "thermal_conductivity": {"method": "Calculated by the harmonic theory of Allen and Feldman, in r²SCAN+rVV10 without spin, by our plane-wave PAW DFT code. That relaxed the cell's atoms again at its volume, to 0.003 eV/Å, and found its force constants by perturbation theory, at 500 eV and Γ. They were interpolated to 4×4×4 wavevectors, with the long-ranged forces of the Born charges. A mode's diffusivity sums its couplings to the others by the heat flux, and we gave that sum's delta function a Gaussian's standard deviation of 1.2 meV, which is four spacings of the lower half of the modes. The modes have Bose–Einstein statistics, and the structure is frozen at every temperature. Anharmonicity, the long free paths of sound waves, any electrons' heat and a film's interfaces are left out.", "known_error": "It usually reads low, and it failed its check on films. For about 55 bulk oxide glasses at room temperature, it gave a median 0.8 of the measured value, and 0.65 to 1.1 for eight in ten. About a quarter of those were measured as diffusivities, which we multiplied by our own heat capacities. For 19 oxide and nitride films the median was 0.8 too, but that range was 0.5 to 1.6, and it predicted the changes between one laboratory's films no better than assuming none. In–Zn and In–Ga–Zn oxides read 0.45 to 0.75, and no oxide of Hf or Zr could be checked. Other temperatures are nearly unchecked, and the cold values can be much lower still, as Si₃N₄'s was at 100 K.", "at_300_k_w_per_m_k": 0.553, "along_x_y_and_z_at_300_k_w_per_m_k": [0.584, 0.617, 0.458], "by_temperature_w_per_m_k": {"100 K": 0.304, "150 K": 0.397, "200 K": 0.464, "250 K": 0.514, "300 K": 0.553, "400 K": 0.608, "500 K": 0.643, "600 K": 0.666}}, "dielectric_response": {"method": "Perturbation theory in r²SCAN+rVV10 by our DFT code, on a shifted 2×2×2 mesh, with the ions' part from the harmonic modes at Γ. One soft mode can dominate that part in a cell.", "known_error": "These weren't themselves checked against measurements. In 356 oxide cells both constants were a median 2% above those of a method in VASP, whose static constant erred by about 25% against measured oxides. That one was 1.6 to 1.8 times too high for five of nine films with much La or Zr, and only 0.4 to 0.6 of the four highest measured constants, those of Nb₂O₅, SrTa₂O₆, LaLuO₃ and a bismuth borate.", "electronic_dielectric_constant": 2.94, "static_dielectric_constant": 8.19, "mean_born_charges_e": {"Hf": 4.44, "O": -1.95, "Si": 3.36}}, "run_times": ["r²SCAN+rVV10 relaxation, perturbation theory with a field and Allen–Feldman sums in our DFT code (102 atoms): 722 s on 16 vCPUs (AMD EPYC)."]}